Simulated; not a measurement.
{"formula": "Sr2Sb2Te", "space_group": "I4/mmm", "property": "optical response and colour of a metal", "method": {"name": "r²SCAN+rVV10", "program": "dft", "known_error": "In our tests on 21 metals, its reflectance near 633 nm missed the measured one by 4 percentage points in the median, but by 19 to 28 in copper, TiN and AuAl₂, and in an earlier test by 38 in VN."}, "notes": ["The spectrum is that of independent particles, without local fields or spin–orbit coupling. The free electrons' damping isn't calculated, but taken as 0.1 eV. The transitions between bands are smeared by 0.1 eV, and their lifetimes, which would smooth peaks and dips, are left out.", "The lowest plasmon is taken as the first energy at which ε₁ rises through zero with an ε₂ under 2, or under 5 if that zero is sharp. The strongest peak of energy loss can lie far higher. Over 8 eV ε₁ often grazes zero, so the plasmon can be many eV wide, and another zero could have counted. Its energy hasn't been tested against measurement."], "structure": {"cell": {"a": 4.311, "c": 17.824}, "sites": [["Sr", "4e", 0, 0, 0.3971], ["Sb", "4d", 0, 0.5, 0.25], ["Te", "2a", 0, 0, 0]], "relaxed_in": "r²SCAN+rVV10", "starting_structure": "a calculated one from the Alexandria database"}, "values": {"unscreened_plasma_energy_of_free_electrons_eV": 5.17, "least_unscreened_plasma_energy_over_polarisations_eV": 0.39, "polarisation_of_plasmon_and_onset": "across c", "lowest_plasmon_eV": 12.92, "interband_onset_eV": null, "reflectance_percent": {"450 nm": 19, "550 nm": 43, "633 nm": 63, "650 nm": 64}, "permittivity_at_633_nm": {"ε1": -0.76, "ε2": 1.6}, "dip_in_reflectance": {"wavelength_nm": 460, "reflectance_percent": 19}, "interband_ε2": {"0.5 eV": 0.24, "0.75 eV": 8.0, "1 eV": 11, "1.25 eV": 3.6, "1.5 eV": 2.0, "2 eV": 1.3, "3 eV": 3.9, "5 eV": 10}, "plasmonic_quality_−ε1/ε2_at_633_nm": 0.47, "colour_CIELAB": {"L*": 73, "a*": 10, "b*": 34, "C*": 36}, "sunlight_absorbed_by_an_opaque_piece_percent": 45, "daylight_through_a_10_nm_film_percent": 64, "width_of_hyperbolic_range_eV": 1.95, "absorption_of_a_small_sphere_in_water_um2_per_um3": {"400 to 700 nm": 30, "700 to 1350 nm": 2.3}, "mean_interband_ε2_from_800_to_2500_nm": 5.8}, "ground_state": {"method": "r²SCAN+rVV10", "program": "dft", "energy_above_hull_meV_per_atom": 95, "magnetic_order": "none"}, "notes_on_the_results": {"notes": ["A reflectance is a flat surface's at normal incidence, and the colour is that of its mirror reflection in daylight. They and ε are means over polarisations. The film is free-standing, and the sunlight is AM1.5G. The sphere is far smaller than the wavelength, and a value for a range is a mean over photon energy. The dip is the lowest clear local minimum from 390 to 750 nm, and its place is only rough.", "The crystal is so anisotropic that the film is calculated from the whole tensor of ε, and not from its mean. The film's value is the daylight that passes through flat grains which are much wider than the wavelength, averaged over all their orientations, for unpolarised light that falls face on. A single crystal 10 nm thick would pass 54 to 76%, depending on its orientation. A film whose grains are far smaller than its thickness would pass 63%, by Bruggeman's effective medium. We haven't tested either model of the grains against a measured film, and grains of a size between them can give a value outside both.", "The free electrons' plasma energy is 5.17 eV (6.3 across c and 0.4 along c). The plasmon is given for light polarised across c, where the crystal conducts best. That polarisation's ε₁ first rises through zero at 2.54 eV, but with an ε₂ of 2.3 that is too damped to count as a plasmon. With such a loss a zero counts only if its width is under a fifth of its energy, and this one's width is 0.53 eV. The lowest zero that is sharp, or has little loss, is the plasmon at 12.92 eV.", "Up to 8 eV, the mean ε₂ of the transitions between bands has local peaks of 15 at 0.9 eV and 11 at 4.8 eV. For light polarised across c, the ε₂ of the transitions between bands is already over 1 at 0.3 eV, the lowest energy that is looked at, so no onset is given. But it falls under 1 higher up. Counting only energies below 5 eV, it stays there longest from 0.39 eV, and that stretch ends at 0.60 eV. A clear window, in which it stays under 1 just above the plasmon, is looked for only where the plasmon lies under 5 eV.", "At 633 nm, by axis, ε is −6.2 + 2.0i across c and 10 + 0.95i along c. Depending on the polarisation, it reflects 81% across c and 27% along c, a contrast of 54 points.", "Between 0.5 and 5 eV, a small sphere of it in water absorbs with its most prominent peak at 2.13 eV, where its cross-section for each volume is 78 μm² per μm³ and ε is −3.6 + 2.0i for the polarisation that absorbs most. The sphere's plasmon needs ε₁ near −3.5 and a small ε₂.", "From 0.3 eV, the lowest energy that is looked at, to 2.25 eV the crystal is hyperbolic: ε₁ is negative for one polarisation and positive for another, and in both larger in size than ε₂. The loss matters least at 0.58 eV, where ε is −107 + 21i across c and 7.4 + 0.14i along c. Its upper end is set by the negative ε₁, and just beyond it ε is −2.2 + 2.2i across c."]}, "run_times": {"this_property": ["r²SCAN+rVV10 single point with independent-particle optics (5 atoms, 400 k-points, 200-point k-mesh for the optics, 88 bands, k·p interpolation between the k-points): 60 s on 4 vCPUs (Intel Xeon)."]}}